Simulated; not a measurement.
{"material": "monolayer SnO on Sb(0001)", "family": "contacts to monolayer semiconductors", "design": {"channel": "SnO", "contact": "Sb", "face": null}, "system": "monolayer SnO on Sb(0001)", "channel": "SnO", "contact": "Sb", "contact_structure": "arsenic type", "contact_face": "(0001)", "method": "One unstrained sheet on a slab of the contact, relaxed in r²SCAN+rVV10 by our DFT code, with 0.1 eV of Gaussian smearing, from a structure that the learned potential PET-MAD had chosen and relaxed. The free sheet's HSE06 band edges, with spin–orbit shifts from r²SCAN in VASP, are placed by the electrostatic potential at the sheet's innermost atoms. The values are the cells' weighted mean.", "check_against_measurements": {"summary": "Against published spectra of 18 monolayers on clean conductors (such as those of Bruix et al.), hole barriers were 0.20 eV off (root mean square, and 0.64 at worst), and the change from one channel to another 0.13 eV off, while three monolayer transistors' electron barriers (Xing et al. and Liu et al.) were 0.16 to 0.63 eV under the calculated ones. The change from one contact to another is much less sure: in those spectra it was 0.23 eV off, no better than predicting no change (0.20), and in devices, mostly of thicker flakes that were calculated as one sheet, it was 0.34 eV off against 0.42, a gain that rests on one laboratory's series, with only 5 of 14 large calculated changes measured at half their size or more. One more measured contact gave no result, as its relaxation didn't settle. A later comparison, with one spectrum each of MoSSe, WSSe, PtTe₂, phosphorene, arsenene and PbI₂ (such as that of Sakano et al.), was worse: their hole barriers were 0.38 eV off (0.73 for phosphorene), and a change of channel 0.41 eV, against 0.73 for predicting none. Beyond those, only the dichalcogenides of Mo and W, PtSe₂, InSe and GaSe were compared. The other properties, the metallic compounds and most of the other contacts weren't.", "properties": {"electron barrier": {"bar": "missed, with an error of 0.23 eV in a change of contact in spectra, against 0.20 for predicting no change, though it met the bar in devices and, over all the spectra, for a change of channel", "least_change_taken_as_resolved": "0.45 eV"}, "hole barrier": {"bar": "missed, with an error of 0.23 eV in a change of contact in spectra, against 0.20 for predicting no change, though it met the bar in devices and, over all the spectra, for a change of channel", "least_change_taken_as_resolved": "0.45 eV"}}, "failed": {"a barrier's change between two contacts, against spectra": "an error in a change of 0.23 eV, against a bar of 0.40 and 0.20 for predicting no change, though it beat that against devices"}}, "limits": "This is an ideal, clean and static contact to an undoped sheet, unlike a metal that is evaporated straight onto one. The free sheet's edges are moved rigidly, which leaves out the contact's screening of the gap and the mixing of their states. Barriers read from transistors can be far lower. Only pure Fe, Co and Ni have spin, and no charge density wave is looked for, though a contact's free top layer can relax into one. The sheet can shift one thin slab's work function by up to about 0.3 eV.", "definitions": "The electron barrier is the sheet's conduction edge less the Fermi level, and the hole barrier the Fermi level less its valence edge. The spacing is between the two facing planes of atoms. The work of separation parts the two without letting either relax.", "free_sheet": {"structure": "litharge type", "lattice_A": [3.755, 3.755], "ionisation_energy_eV": 6.131, "electron_affinity_eV": 2.143}, "values": {"electron_barrier_eV": 1.777, "hole_barrier_eV": 2.211, "work_function_of_slab_underside_eV": 4.213, "vacuum_level_change_on_adding_sheet_eV": -0.251, "rigid_work_of_separation_J_per_m2": 0.299, "spacing_between_outer_planes_A": 2.994}, "cells": [{"contact_thickness": "6 planes", "contact_strains": [0.0019, -0.0084], "area_A2": 112.79, "weight": 0.5, "values": {"electron_barrier_eV": 1.763, "hole_barrier_eV": 2.226, "work_function_of_slab_underside_eV": 4.192, "vacuum_level_change_on_adding_sheet_eV": -0.242, "rigid_work_of_separation_J_per_m2": 0.296, "spacing_between_outer_planes_A": 3.005}, "largest_force_eV_per_A": 0.021, "structure_from_learned_potential": {"cell_A": [[-7.51, 0.0, 0.0], [-3.755, -15.019, 0.0], [0.0, 0.0, 28.664]], "symbols": ["Sn", "Sn", "O", "O", "Sn", "Sn", "O", "O", "Sn", "Sn", "O", "O", "Sn", "Sn", "O", "O", "Sn", "Sn", "O", "O", "Sn", "Sn", "O", "O", "Sn", "Sn", "O", "O", "Sn", "Sn", "O", "O", "Sb", "Sb", "Sb", "Sb", "Sb", "Sb", "Sb", "Sb", "Sb", "Sb", "Sb", "Sb", "Sb", "Sb", "Sb", "Sb", "Sb", "Sb", "Sb", "Sb", "Sb", "Sb", "Sb", "Sb", "Sb", "Sb", "Sb", "Sb", "Sb", "Sb", "Sb", "Sb", "Sb", "Sb", "Sb", "Sb", "Sb", "Sb", "Sb", "Sb", "Sb", "Sb"], "positions_A": [[-18.724, -26.012, 21.56], [-16.812, -24.118, 19.252], [-18.734, -24.133, 20.35], [-16.842, -25.997, 20.4], [-18.732, -22.27, 21.575], [-16.859, -20.354, 19.252], [-18.741, -20.382, 20.406], [-16.853, -22.235, 20.403], [-18.746, -18.52, 21.619], [-16.91, -16.6, 19.275], [-18.753, -16.624, 20.5], [-16.871, -18.484, 20.432], [-15.004, -25.994, 21.664], [-13.157, -24.14, 19.276], [-14.998, -24.114, 20.504], [-13.132, -26.001, 20.467], [-14.993, -22.22, 21.622], [-13.108, -20.385, 19.254], [-14.986, -20.355, 20.413], [-13.118, -22.251, 20.434], [-14.978, -18.469, 21.579], [-13.06, -16.621, 19.254], [-14.979, -16.603, 20.355], [-13.1, -18.5, 20.405], [-14.97, -14.726, 21.562], [-13.046, -12.86, 19.248], [-14.978, -12.858, 20.331], [-13.088, -14.738, 20.401], [-11.248, -14.747, 21.663], [-9.423, -12.86, 19.284], [-11.249, -12.859, 20.536], [-9.376, -14.733, 20.466], [-7.508, -4.264, 16.337], [-3.767, -2.181, 16.305], [0.022, 0.008, 16.351], [-7.521, -8.555, 16.302], [-3.753, -6.471, 16.341], [-7.534, -12.878, 16.275], [-3.733, -10.742, 16.352], [-6.228, -15.037, 14.829], [-10.035, -12.877, 14.779], [-6.227, -10.721, 14.827], [-2.493, -4.324, 14.811], [-6.264, -2.133, 14.794], [-2.51, -8.602, 14.795], [-6.246, -6.414, 14.81], [-1.252, -2.146, 12.41], [-8.761, -15.02, 12.41], [-5.006, -12.874, 12.41], [-8.761, -6.437, 12.41], [-5.006, -4.291, 12.41], [-8.761, -10.728, 12.41], [-5.006, -8.583, 12.41], [-7.51, -12.874, 10.9], [-3.755, -10.728, 10.9], [-7.51, -8.583, 10.9], [-3.755, -2.146, 10.9], [-3.755, -15.02, 10.9], [-3.755, -6.437, 10.9], [-7.51, -4.291, 10.9], [-6.258, -15.02, 8.507], [-10.013, -12.874, 8.507], [-6.258, -10.728, 8.507], [-2.503, -4.291, 8.507], [-6.258, -2.146, 8.507], [-2.503, -8.583, 8.507], [-6.258, -6.437, 8.507], [-8.761, -10.728, 7.0], [-5.006, -8.583, 7.0], [-8.761, -6.437, 7.0], [-8.761, -15.02, 7.0], [-5.006, -12.874, 7.0], [-5.006, -4.291, 7.0], [-1.252, -2.146, 7.0]]}, "structure_after_dft": {"cell_A": [[-7.51, 0.0, 0.0], [-3.755, -15.019, 0.0], [0.0, 0.0, 28.664]], "symbols": ["Sn", "Sn", "O", "O", "Sn", "Sn", "O", "O", "Sn", "Sn", "O", "O", "Sn", "Sn", "O", "O", "Sn", "Sn", "O", "O", "Sn", "Sn", "O", "O", "Sn", "Sn", "O", "O", "Sn", "Sn", "O", "O", "Sb", "Sb", "Sb", "Sb", "Sb", "Sb", "Sb", "Sb", "Sb", "Sb", "Sb", "Sb", "Sb", "Sb", "Sb", "Sb", "Sb", "Sb", "Sb", "Sb", "Sb", "Sb", "Sb", "Sb", "Sb", "Sb", "Sb", "Sb", "Sb", "Sb", "Sb", "Sb", "Sb", "Sb", "Sb", "Sb", "Sb", "Sb", "Sb", "Sb", "Sb", "Sb"], "positions_A": [[-18.75, -26.012, 21.562], [-16.837, -24.124, 19.253], [-18.752, -24.137, 20.373], [-16.861, -26.002, 20.415], [-18.751, -22.271, 21.582], [-16.875, -20.364, 19.257], [-18.754, -20.385, 20.428], [-16.869, -22.246, 20.418], [-18.758, -18.515, 21.619], [-16.921, -16.61, 19.265], [-18.762, -16.625, 20.493], [-16.885, -18.49, 20.434], [-15.011, -25.994, 21.652], [-13.168, -24.132, 19.265], [-15.008, -24.117, 20.495], [-13.144, -26.004, 20.45], [-15.003, -22.227, 21.62], [-13.122, -20.377, 19.257], [-15.0, -20.357, 20.431], [-13.131, -22.252, 20.434], [-14.996, -18.471, 21.583], [-13.083, -16.618, 19.253], [-14.997, -16.605, 20.375], [-13.115, -18.496, 20.418], [-14.995, -14.729, 21.562], [-13.068, -12.861, 19.253], [-14.998, -12.861, 20.355], [-13.106, -14.74, 20.415], [-11.256, -14.748, 21.651], [-9.434, -12.861, 19.27], [-11.257, -12.861, 20.526], [-9.389, -14.738, 20.449], [-7.513, -4.237, 16.262], [-3.78, -2.189, 16.235], [0.02, 0.025, 16.283], [-7.536, -8.538, 16.234], [-3.756, -6.487, 16.264], [-7.545, -12.874, 16.221], [-3.734, -10.749, 16.283], [-6.24, -15.036, 14.76], [-10.031, -12.872, 14.701], [-6.239, -10.71, 14.761], [-2.499, -4.329, 14.737], [-6.269, -2.113, 14.713], [-2.515, -8.611, 14.712], [-6.253, -6.397, 14.739], [-1.252, -2.146, 12.407], [-8.761, -15.02, 12.407], [-5.006, -12.874, 12.407], [-8.761, -6.437, 12.407], [-5.006, -4.291, 12.407], [-8.761, -10.728, 12.407], [-5.006, -8.583, 12.407], [-7.51, -12.874, 10.902], [-3.755, -10.728, 10.902], [-7.51, -8.583, 10.902], [-3.755, -2.146, 10.902], [-3.755, -15.02, 10.902], [-3.755, -6.437, 10.902], [-7.51, -4.291, 10.902], [-6.258, -15.02, 8.581], [-10.013, -12.874, 8.581], [-6.258, -10.728, 8.581], [-2.503, -4.291, 8.581], [-6.258, -2.146, 8.581], [-2.503, -8.583, 8.581], [-6.258, -6.437, 8.581], [-8.761, -10.728, 7.063], [-5.006, -8.583, 7.063], [-8.761, -6.437, 7.063], [-8.761, -15.02, 7.063], [-5.006, -12.874, 7.063], [-5.006, -4.291, 7.063], [-1.252, -2.146, 7.063]]}}, {"contact_thickness": "8 planes", "contact_strains": [0.0019, -0.0084], "area_A2": 112.79, "weight": 0.5, "values": {"electron_barrier_eV": 1.792, "hole_barrier_eV": 2.196, "work_function_of_slab_underside_eV": 4.234, "vacuum_level_change_on_adding_sheet_eV": -0.26, "rigid_work_of_separation_J_per_m2": 0.302, "spacing_between_outer_planes_A": 2.983}, "largest_force_eV_per_A": 0.027, "structure_from_learned_potential": {"cell_A": [[-7.51, 0.0, 0.0], [-3.755, -15.019, 0.0], [0.0, 0.0, 32.563]], "symbols": ["Sn", "Sn", "O", "O", "Sn", "Sn", "O", "O", "Sn", "Sn", "O", "O", "Sn", "Sn", "O", "O", "Sn", "Sn", "O", "O", "Sn", "Sn", "O", "O", "Sn", "Sn", "O", "O", "Sn", "Sn", "O", "O", "Sb", "Sb", "Sb", "Sb", "Sb", "Sb", "Sb", "Sb", "Sb", "Sb", "Sb", "Sb", "Sb", "Sb", "Sb", "Sb", "Sb", "Sb", "Sb", "Sb", "Sb", "Sb", "Sb", "Sb", "Sb", "Sb", "Sb", "Sb", "Sb", "Sb", "Sb", "Sb", "Sb", "Sb", "Sb", "Sb", "Sb", "Sb", "Sb", "Sb", "Sb", "Sb", "Sb", "Sb", "Sb", "Sb", "Sb", "Sb", "Sb", "Sb", "Sb", "Sb", "Sb", "Sb", "Sb", "Sb"], "positions_A": [[-18.71, -26.014, 25.46], [-16.802, -24.121, 23.147], [-18.722, -24.137, 24.25], [-16.832, -26.001, 24.29], [-18.721, -22.272, 25.473], [-16.849, -20.355, 23.148], [-18.73, -20.387, 24.303], [-16.843, -22.238, 24.296], [-18.739, -18.525, 25.517], [-16.9, -16.602, 23.178], [-18.745, -16.629, 24.399], [-16.862, -18.488, 24.333], [-15.0, -25.998, 25.563], [-13.147, -24.145, 23.178], [-14.99, -24.118, 24.404], [-13.123, -26.006, 24.374], [-14.986, -22.223, 25.519], [-13.097, -20.392, 23.151], [-14.976, -20.358, 24.309], [-13.109, -22.256, 24.334], [-14.967, -18.475, 25.477], [-13.05, -16.626, 23.15], [-14.967, -16.608, 24.255], [-13.09, -18.506, 24.299], [-14.956, -14.732, 25.462], [-13.035, -12.864, 23.143], [-14.965, -12.863, 24.234], [-13.078, -14.744, 24.292], [-11.244, -14.751, 25.562], [-9.412, -12.864, 23.19], [-11.242, -12.864, 24.436], [-9.367, -14.738, 24.374], [-7.505, -4.263, 20.242], [-3.762, -2.18, 20.207], [0.023, 0.009, 20.257], [-7.516, -8.556, 20.204], [-3.75, -6.472, 20.245], [-7.527, -12.877, 20.175], [-3.732, -10.743, 20.257], [-6.224, -15.038, 18.725], [-10.032, -12.878, 18.681], [-6.224, -10.72, 18.721], [-2.49, -4.325, 18.711], [-6.262, -2.131, 18.696], [-2.507, -8.604, 18.696], [-6.243, -6.413, 18.71], [-1.252, -2.146, 16.33], [-8.761, -15.02, 16.33], [-5.006, -12.874, 16.33], [-8.761, -6.437, 16.33], [-5.006, -4.291, 16.33], [-8.761, -10.728, 16.33], [-5.006, -8.583, 16.33], [-7.51, -12.874, 14.823], [-3.755, -10.728, 14.823], [-7.51, -8.583, 14.823], [-3.755, -2.146, 14.823], [-3.755, -15.02, 14.823], [-3.755, -6.437, 14.823], [-7.51, -4.291, 14.823], [-6.258, -15.02, 12.402], [-10.013, -12.874, 12.402], [-6.258, -10.728, 12.402], [-2.503, -4.291, 12.402], [-6.258, -2.146, 12.402], [-2.503, -8.583, 12.402], [-6.258, -6.437, 12.402], [-8.761, -10.728, 10.895], [-5.006, -8.583, 10.895], [-8.761, -6.437, 10.895], [-8.761, -15.02, 10.895], [-5.006, -12.874, 10.895], [-5.006, -4.291, 10.895], [-1.252, -2.146, 10.895], [-7.51, -12.874, 8.511], [-3.755, -10.728, 8.511], [-7.51, -8.583, 8.511], [-3.755, -2.146, 8.511], [-3.755, -15.02, 8.511], [-3.755, -6.437, 8.511], [-7.51, -4.291, 8.511], [-2.503, -8.583, 7.0], [-6.258, -6.437, 7.0], [-2.503, -4.291, 7.0], [-10.013, -12.874, 7.0], [-6.258, -10.728, 7.0], [-6.258, -2.146, 7.0], [-6.258, -15.02, 7.0]]}, "structure_after_dft": {"cell_A": [[-7.51, 0.0, 0.0], [-3.755, -15.019, 0.0], [0.0, 0.0, 32.563]], "symbols": ["Sn", "Sn", "O", "O", "Sn", "Sn", "O", "O", "Sn", "Sn", "O", "O", "Sn", "Sn", "O", "O", "Sn", "Sn", "O", "O", "Sn", "Sn", "O", "O", "Sn", "Sn", "O", "O", "Sn", "Sn", "O", "O", "Sb", "Sb", "Sb", "Sb", "Sb", "Sb", "Sb", "Sb", "Sb", "Sb", "Sb", "Sb", "Sb", "Sb", "Sb", "Sb", "Sb", "Sb", "Sb", "Sb", "Sb", "Sb", "Sb", "Sb", "Sb", "Sb", "Sb", "Sb", "Sb", "Sb", "Sb", "Sb", "Sb", "Sb", "Sb", "Sb", "Sb", "Sb", "Sb", "Sb", "Sb", "Sb", "Sb", "Sb", "Sb", "Sb", "Sb", "Sb", "Sb", "Sb", "Sb", "Sb", "Sb", "Sb", "Sb", "Sb"], "positions_A": [[-18.772, -26.016, 25.416], [-16.856, -24.131, 23.106], [-18.773, -24.142, 24.223], [-16.881, -26.007, 24.273], [-18.772, -22.274, 25.431], [-16.896, -20.369, 23.105], [-18.775, -20.389, 24.275], [-16.89, -22.25, 24.267], [-18.779, -18.521, 25.469], [-16.942, -16.613, 23.117], [-18.783, -16.63, 24.347], [-16.906, -18.495, 24.282], [-15.03, -25.998, 25.508], [-13.189, -24.137, 23.117], [-15.028, -24.121, 24.349], [-13.165, -26.008, 24.302], [-15.025, -22.229, 25.47], [-13.142, -20.381, 23.105], [-15.021, -20.361, 24.277], [-13.152, -22.255, 24.283], [-15.017, -18.476, 25.432], [-13.102, -16.62, 23.106], [-15.018, -16.608, 24.224], [-13.136, -18.5, 24.267], [-15.017, -14.734, 25.417], [-13.087, -12.865, 23.113], [-15.02, -12.865, 24.208], [-13.126, -14.743, 24.273], [-11.275, -14.753, 25.508], [-9.454, -12.865, 23.125], [-11.277, -12.866, 24.383], [-9.41, -14.742, 24.302], [-7.52, -4.24, 20.136], [-3.787, -2.19, 20.109], [0.012, 0.022, 20.158], [-7.542, -8.541, 20.109], [-3.764, -6.49, 20.137], [-7.552, -12.876, 20.097], [-3.742, -10.752, 20.159], [-6.247, -15.038, 18.635], [-10.04, -12.874, 18.579], [-6.247, -10.713, 18.635], [-2.506, -4.331, 18.612], [-6.276, -2.116, 18.589], [-2.522, -8.614, 18.589], [-6.26, -6.4, 18.613], [-1.252, -2.146, 16.296], [-8.761, -15.02, 16.296], [-5.006, -12.874, 16.296], [-8.761, -6.437, 16.296], [-5.006, -4.291, 16.296], [-8.761, -10.728, 16.296], [-5.006, -8.583, 16.296], [-7.51, -12.874, 14.785], [-3.755, -10.728, 14.785], [-7.51, -8.583, 14.785], [-3.755, -2.146, 14.785], [-3.755, -15.02, 14.785], [-3.755, -6.437, 14.785], [-7.51, -4.291, 14.785], [-6.258, -15.02, 12.494], [-10.013, -12.874, 12.494], [-6.258, -10.728, 12.494], [-2.503, -4.291, 12.494], [-6.258, -2.146, 12.494], [-2.503, -8.583, 12.494], [-6.258, -6.437, 12.494], [-8.761, -10.728, 10.985], [-5.006, -8.583, 10.985], [-8.761, -6.437, 10.985], [-8.761, -15.02, 10.985], [-5.006, -12.874, 10.985], [-5.006, -4.291, 10.985], [-1.252, -2.146, 10.985], [-7.51, -12.874, 8.662], [-3.755, -10.728, 8.662], [-7.51, -8.583, 8.662], [-3.755, -2.146, 8.662], [-3.755, -15.02, 8.662], [-3.755, -6.437, 8.662], [-7.51, -4.291, 8.662], [-2.503, -8.583, 7.144], [-6.258, -6.437, 7.144], [-2.503, -4.291, 7.144], [-10.013, -12.874, 7.144], [-6.258, -10.728, 7.144], [-6.258, -2.146, 7.144], [-6.258, -15.02, 7.144]]}}], "run_times": ["starting structure from the learned potential PET-MAD, 2 runs (74 to 88 atoms): 35 to 41 s each on 16 vCPUs (AMD EPYC).", "r²SCAN+rVV10 relaxation in our DFT code, 2 runs (74 to 88 atoms): 1,292 to 3,006 s each on 16 vCPUs (Intel Xeon).", "r²SCAN+rVV10 single point in our DFT code, 2 runs (74 to 88 atoms): 92 to 149 s each on 60 vCPUs (AMD EPYC).", "r²SCAN+rVV10 single points on the whole and its two parts in our DFT code, 2 runs (74 to 88 atoms): 221 to 405 s each on 16 vCPUs (AMD EPYC, Intel Xeon)."]}